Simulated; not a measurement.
{"formula": "Rb2ScV3F12", "space_group": "R-3m", "property": "magnetic ground state among collinear orders", "method": {"name": "r²SCAN+U (U = 1 eV on V)", "program": "dft", "known_error": "On oxides and halides with a U in our tests, it told rightly whether a magnet has a net moment or is an antiferromagnet in 158 of 184, missed measured ordered moments by 0.3 μB on average, and gave an order to 10 of 11 that really have none. Its competing phases and elements may have used any of our builds. Put on one zero, their energies agreed within 0.13 meV per atom in nine of ten, but about one magnetic run in fifty ended in another state."}, "notes": ["The moments are spins alone, and a site's is that within a sphere whose radius is about 0.4 of its atom's shortest bond.", "The polarisation is averaged over about 0.1 eV."], "caution": "Some of these results are doubtful; see the notes after them.", "structure": {"cell": {"a": 7.386, "c": 18.616}, "sites": [["Rb", "6c", 0, 0, 0.3851], ["Sc", "3a", 0, 0, 0], ["V", "9d", 0.5, 0, 0.5], ["F", "18h", 0.1306, 0.8694, 0.9404], ["F", "18h", 0.1315, 0.8685, 0.1918]], "relaxed_in": "r²SCAN+U (U = 1 eV on V)", "starting_structure": "a calculated one from the Alexandria database"}, "values": {"magnetic_order": "ferromagnetic", "kind_of_order_is_decided_in_this_method": false, "net_moment_μB_per_formula_unit": 8.0, "magnetisation_T": 0.32, "site_moments_μB": {"V": 2.02}, "spin_polarisation_at_fermi_level_percent": 100, "whole_band_gap_of_the_insulating_spin_eV": 7.41, "list_of_orders": [{"order": "parallel spins", "energy_meV_per_magnetic_atom": 0}, {"order": "spins opposed in none of the V–V pairs at 3.69 Å and all at 6.56 Å", "energy_meV_per_magnetic_atom": 0.0}, {"order": "spins opposed in 1/3 of the V–V pairs at 3.69 Å and 1/3 at 6.56 Å", "energy_meV_per_magnetic_atom": 17.2}, {"order": "spins opposed in 1/3 of the V–V pairs at 3.69 Å and 1/6 at 6.56 Å", "energy_meV_per_magnetic_atom": 17.2}]}, "ground_state": {"method": "r²SCAN+U", "program": "dft", "energy_above_hull_meV_per_atom": 13}, "notes_on_the_results": {"notes": ["By their coarse meshes of k-points, the list's energies can be several meV off.", "The magnetic order is undecided, since the lowest states are too close to rank with confidence. One of them has opposed spins and no net moment, and the values are for another.", "This is the lowest state found from nine collinear starts. The list's distances and energies, per V, are from rougher runs with fewer k-points, on the structure relaxed from parallel spins. With the full k-points, and relaxed only where that promised a gain, the best other state lies within 0.1 meV per V of it. The list leaves out further states, from +48 up.", "The electrons with a U may settle in several states, and this is the lowest that a search found in this cell.", "The ground state's Fermi level lies about 0.3 eV below a gap of about 1.7 eV, with 1 hole between them for every 18 atoms. It is a half-metal, with its gap in the minority spin.", "The crystal comes out as a metal with its U, which suits insulators: a U favours moments, and an order of charges or orbitals that would open a gap can be missed."]}}